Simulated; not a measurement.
{"formula": "AgMnO4", "space_group": "P2_1/c", "property": "point defect", "of": {"defect": "Mo on Mn's site"}, "method": {"name": "HSE06 supercell at one k-point, with the atoms held where r²SCAN left them after a search in PBEsol, and corrected for its size", "program": "VASP 6.6.1, with our DFT code for the band gap and the permittivities, and pydefect 0.10.1 for the correction", "known_error": "Only two deep acceptors' levels were checked, which were 0.06 and 0.13 eV deeper than measured."}, "notes": ["Charges from +1 to −1 were calculated, in a supercell of 96 atoms whose images lie 11.1 Å apart. There, at one mean-value k-point, away from Γ, VASP relaxed eleven defect structures with PBEsol, and then, with r²SCAN, the best at each charge that the defect held. A relaxation stops, often at its first step in the second functional, once it is predicted to gain under 4 meV more in the first or 8 meV in the second, and that gain is counted. One that runs out of steps may have up to 50 meV left. The size correction (after Kumagai and Oba) uses a static permittivity of 9.5 to 12.7 by axis.", "Where Mo has a partly filled d or f shell, its levels are less sure, since its structures and spins come from semilocal functionals, and a hybrid too can misplace such a shell.", "Only the nearest neighbours are listed, so longer bonds may be left out.", "The remaining notes are on the crystal's structure and ground state.", "r²SCAN puts Cu's and Ag's filled d levels too high, so such a compound's gap is typically 0.8 to 1.5 eV too narrow, and can close."], "caution": "Some of these results are doubtful; see the notes after them.", "values": {"host_band_gap_eV": 1.44, "stable_charges": [0, -1], "transition_levels": [{"charges": "0/-1", "above_valence_band_eV": null, "below_conduction_band_eV": null}]}, "structure": {"cell": {"a": 5.568, "b": 8.269, "c": 8.687, "beta": 126.11}, "sites": [["Ag", "4e", 0.0986, 0.0395, 0.343], ["Mn", "4e", 0.3915, 0.6884, 0.6532], ["O", "4e", 0.1973, 0.646, 0.0892], ["O", "4e", 0.23, 0.5612, 0.4826], ["O", "4e", 0.2818, 0.2264, 0.788], ["O", "4e", 0.4212, 0.6152, 0.8369]], "relaxed_in": "r²SCAN", "starting_structure": "a measured one from the Crystallography Open Database"}, "ground_state": {"method": "r²SCAN", "program": "our DFT code", "energy_above_hull_meV_per_atom": 75, "magnetic_order": "none"}, "notes_on_the_results": {"notes": ["VASP then ran HSE06 on two of the defect's structures and on the perfect cell, with the atoms held. Those are the states that were stable in r²SCAN or might become so, with any other spin that lay lowest in PBEsol but that neither of the two could hold, and the hybrid hasn't tested any other charge. The valence-band top is the perfect cell's highest level, moved by r²SCAN's step from its k-point to the true top, and the gap of 1.4 eV is HSE06's by our DFT code.", "A carrier is widely spread in the hybrid. In so small a cell its exchange with itself and the size correction then make its level too deep, so that isn't settled. In our tests such acceptors came out 0.15 to 0.35 eV deeper than measured.", "As the Fermi level rises through the gap, the defect's charge goes from 0 to −1. (0/−1) isn't settled, and came out 0.42 eV above the valence-band top and 1.02 eV below the conduction-band bottom. No positive state was found to be stable in the gap.", "Counting from the valence-band top, the study from r²SCAN's energies, in the same gap, has (0/−1) at 0.17 eV.", "At a charge of −1, it has 4 O at 1.75 to 1.80 Å, where Mn had 4 O at 1.59 to 1.63 Å. At a charge of 0, with one unpaired electron, it has 4 O at 1.74 to 1.82 Å, where Mn had 4 O at 1.59 to 1.63 Å.", "At a charge of 0, HSE06 leaves a force of 1.2 eV/Å, net of any in the perfect cell, on an atom, so that state might gain up to some tenths of an eV by relaxing. At a charge of 0 a carrier has a wide orbital, which in so small a cell gains up to 0.10 eV too much by exchange with itself, so it may be bound that much less.", "Another form of this crystal is 5 meV per atom lower, so this one may be unstable to a distortion that this supercell can't hold."]}, "run_times": {"this_property": ["Our DFT code, r²SCAN single point (24 atoms, 36 k-points): 14 s on 4 vCPUs (Intel Xeon 6975P-C).", "Our DFT code, HSE06 single point with band energies (24 atoms, 54 k-points, bands at 2 k-points): 3.3 min on 16 vCPUs (AMD EPYC).", "Our DFT code, r²SCAN single point with band energies (24 atoms, 60 k-points, bands at 4 k-points): 20 s on 16 vCPUs (Intel Xeon).", "Our DFT code, r²SCAN DFPT Γ-point phonons, permittivity and Born charges with their ground state (24 atoms, 120 k-points, further k-points of its own for the field's response): 10 min on 16 vCPUs (Intel Xeon).", "pydefect, finite-size charge corrections, 11 runs: 2 to 4 s each on 4 vCPUs (AMD EPYC), summing to 34 s.", "Its runs, timed or not, include those on the perfect crystal, and the semilocal search for the defect's structures."]}}